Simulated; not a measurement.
{"material": "amorphous Sc₀.₆Ga₀.₄O₁.₅ on 4H-SiC", "family": "amorphous insulators on GaN and silicon carbide", "design": {"channel": "4H-SiC", "host": "Sc", "guest": "Ga", "share": 0.4, "nitrogen": 0}, "what": "one cell of amorphous Sc₀.₆Ga₀.₄O₁.₅", "formula": "Ga18Sc28O69", "method": "Quenched from the melt with the learned potential PET-MAD, which also gave the vibrations, and relaxed with its cell in r²SCAN (our DFT code). The gap with vibrations is from one snapshot, so its difference from the gap at rest is noisy. A gap is at Γ. It passes over one filled level for every 20 anions, and up to as many empty ones that are spread over fewer than ten atoms. The optical permittivity is from r²SCAN in VASP.", "check_against_measurements": {"summary": "Barriers for holes were compared with 18 photoemission values from three groups, mostly of simple oxides on GaN. A change of insulator within one group's values was 0.63 eV off, against 1.03 eV for predicting no change, but among the metal oxides alone it was hardly better than predicting no change. Barriers for electrons failed the same check (1.6 eV off, no better than no change), and oxynitrides, the interface's own dipole and the other properties are unchecked.", "properties": {"barrier for holes": {"bar": "missed, with an error in a change of 0.63 eV, where 0.5 was allowed and predicting no change gives 1.03", "least_change_taken_as_resolved": "0.65 eV"}}, "failed": {"barrier for electrons": "an error in a change of 1.63 eV, against a bar of 0.50 and 1.60 for predicting no change"}}, "known_limit": "Against 12 measured cases on GaN and SiC, ten of this method's conduction edges were within about 0.8 eV, as often high as low. MgO's was about 3 eV too low, and that of an oxide of Al and Ti 1.5 eV too high. So a change in the barrier for electrons between insulators was no better than predicting none.", "caveats": ["By our own rule, a cell is partly crystallised if its cations' strongest Bragg peak is over half a perfect crystal's. Glassy ones have 0.15 to 0.4 of it, and some lie between.", "The hybrid's gaps of these glasses can miss those of real films by about 2 eV either way. Silica's is 9.9 eV against a measured 8.9 (Afanas'ev and Stesmans, 2000), and MgO's barriers on GaN are 2.3 eV for holes and 0.1 for electrons, against a measured 1.2 and 2.8 (Supardan and colleagues, 2019)."], "quench_ps": 13.8, "partly_crystallised": false, "density_g_cm3": 4.113, "optical_permittivity_zz": 3.798, "gap_ev": {"r2scan": 4.051, "hse06": 5.139, "dielectric_dependent_pbe0": 6.012, "dielectric_dependent_pbe0_with_vibrations": 5.786}, "cations": {"Ga": {"anions_around": 4.278, "median_bond_angstrom": 1.865}, "Sc": {"anions_around": 6.0, "median_bond_angstrom": 2.127}}, "largest_force_left_ev_angstrom": 0.013, "structure_from_learned_potential": {"lattice_angstrom": [[11.414, 0.0, 0.0], [0.0, 11.414, 0.0], [0.0, 0.0, 11.414]], "sites_fractional": [["Sc", 0.2533, 0.8745, 0.0569], ["Ga", 0.9956, 0.3388, 0.8556], ["Ga", 0.063, 0.4204, 0.4196], ["Ga", 0.6803, 0.4403, 0.8283], ["Sc", 0.7844, 0.2896, 0.184], ["O", 0.9499, 0.2103, 0.1535], ["O", 0.5149, 0.4323, 0.431], ["O", 0.1345, 0.0976, 0.2511], ["Sc", 0.8815, 0.8284, 0.3553], ["Sc", 0.6464, 0.8076, 0.4803], ["O", 0.8407, 0.1504, 0.3726], ["O", 0.5633, 0.0978, 0.7232], ["Ga", 0.5885, 0.4323, 0.5775], ["O", 0.3911, 0.8762, 0.5938], ["O", 0.0816, 0.2082, 0.9069], ["O", 0.7009, 0.1293, 0.159], ["O", 0.3925, 0.6383, 0.4735], ["O", 0.9121, 0.584, 0.5576], ["O", 0.4197, 0.0234, 0.3162], ["Ga", 0.9, 0.4399, 0.6395], ["O", 0.8533, 0.0208, 0.6944], ["Sc", 0.5466, 0.1484, 0.5381], ["Ga", 0.5395, 0.3278, 0.304], ["Ga", 0.948, 0.8252, 0.0949], ["O", 0.3474, 0.2089, 0.8073], ["O", 0.9409, 0.945, 0.224], ["Sc", 0.8204, 0.9041, 0.8406], ["O", 0.1079, 0.8388, 0.1327], ["O", 0.3033, 0.6556, 0.7073], ["Ga", 0.2706, 0.3803, 0.2315], ["O", 0.6008, 0.3667, 0.1602], ["Sc", 0.8072, 0.0249, 0.5184], ["Sc", 0.1719, 0.5376, 0.6691], ["O", 0.607, 0.917, 0.1168], ["O", 0.5738, 0.7473, 0.6368], ["O", 0.5913, 0.1886, 0.3708], ["O", 0.1033, 0.144, 0.6172], ["Sc", 0.0214, 0.0912, 0.777], ["O", 0.2433, 0.0545, 0.0276], ["Sc", 0.5971, 0.0346, 0.2736], ["O", 0.059, 0.6705, 0.7459], ["Sc", 0.9398, 0.6047, 0.8551], ["O", 0.7331, 0.6818, 0.3816], ["Sc", 0.748, 0.1584, 0.7594], ["Sc", 0.3371, 0.4765, 0.4583], ["O", 0.1243, 0.5723, 0.1495], ["O", 0.856, 0.7243, 0.2009], ["O", 0.9795, 0.9908, 0.4321], ["O", 0.1572, 0.5461, 0.4792], ["Sc", 0.1166, 0.9095, 0.2995], ["Sc", 0.4189, 0.6846, 0.2462], ["O", 0.7499, 0.0642, 0.9036], ["O", 0.8199, 0.8398, 0.5292], ["O", 0.3589, 0.1621, 0.5205], ["O", 0.996, 0.9292, 0.8598], ["O", 0.4271, 0.9594, 0.8766], ["Sc", 0.2927, 0.1406, 0.356], ["Sc", 0.1177, 0.182, 0.0796], ["O", 0.0079, 0.459, 0.9656], ["O", 0.8998, 0.2394, 0.7742], ["O", 0.9776, 0.5195, 0.318], ["O", 0.3968, 0.7863, 0.1014], ["O", 0.731, 0.1842, 0.5736], ["O", 0.4803, 0.6997, 0.8794], ["O", 0.2198, 0.9823, 0.4333], ["Sc", 0.3707, 0.886, 0.4151], ["O", 0.8192, 0.8841, 0.0208], ["O", 0.1941, 0.0119, 0.7757], ["Ga", 0.8021, 0.2811, 0.4614], ["Sc", 0.1492, 0.6391, 0.3165], ["Ga", 0.1005, 0.0001, 0.5423], ["O", 0.2359, 0.7818, 0.914], ["O", 0.2016, 0.3416, 0.0936], ["O", 0.7641, 0.3767, 0.3348], ["O", 0.6136, 0.9763, 0.5374], ["O", 0.8079, 0.4579, 0.1141], ["O", 0.0417, 0.7641, 0.3718], ["Ga", 0.9621, 0.0998, 0.2788], ["Sc", 0.5242, 0.9281, 0.7124], ["Ga", 0.3038, 0.0659, 0.8773], ["Sc", 0.9419, 0.5672, 0.1359], ["O", 0.8344, 0.4671, 0.7888], ["O", 0.8257, 0.7268, 0.7708], ["O", 0.6361, 0.2902, 0.8506], ["Sc", 0.2606, 0.2321, 0.6425], ["O", 0.7198, 0.9166, 0.3336], ["O", 0.6621, 0.553, 0.9404], ["O", 0.1874, 0.3329, 0.3666], ["O", 0.2686, 0.7812, 0.3065], ["O", 0.5936, 0.5208, 0.7126], ["O", 0.5136, 0.302, 0.6319], ["O", 0.3863, 0.2765, 0.2704], ["Ga", 0.1618, 0.4844, 0.0193], ["Ga", 0.328, 0.6562, 0.8697], ["Ga", 0.7302, 0.0151, 0.0534], ["Sc", 0.9366, 0.7435, 0.6235], ["O", 0.3176, 0.5292, 0.2779], ["O", 0.638, 0.8572, 0.8375], ["O", 0.5809, 0.6325, 0.1686], ["O", 0.2777, 0.4031, 0.613], ["O", 0.5204, 0.7978, 0.3413], ["O", 0.9566, 0.6864, 0.0013], ["O", 0.9517, 0.3468, 0.5091], ["Ga", 0.5016, 0.2381, 0.7798], ["Ga", 0.6519, 0.5067, 0.0961], ["O", 0.2545, 0.5182, 0.8971], ["O", 0.0699, 0.8657, 0.6225], ["Ga", 0.4129, 0.7153, 0.6093], ["Sc", 0.1302, 0.8453, 0.788], ["Sc", 0.5129, 0.8463, 0.977], ["Sc", 0.6759, 0.7699, 0.2213], ["Sc", 0.6379, 0.6813, 0.794], ["Sc", 0.8192, 0.5338, 0.4098], ["O", 0.7478, 0.4235, 0.5523], ["O", 0.0472, 0.4269, 0.7249]]}, "structure_after_r2scan": {"lattice_angstrom": [[11.603, -0.151, 0.144], [-0.151, 11.18, 0.562], [0.144, 0.562, 11.292]], "sites_fractional": [["Sc", 0.2641, 0.8318, 0.0747], ["Ga", 0.0067, 0.3097, 0.8356], ["Ga", 0.0644, 0.4293, 0.4412], ["Ga", 0.6713, 0.4195, 0.8023], ["Sc", 0.7906, 0.2908, 0.1777], ["O", 0.9593, 0.2301, 0.1364], ["O", 0.4978, 0.4726, 0.4158], ["O", 0.1418, 0.1349, 0.2579], ["Sc", 0.9068, 0.8576, 0.3483], ["Sc", 0.6502, 0.8106, 0.4681], ["O", 0.833, 0.182, 0.3436], ["O", 0.5588, 0.0723, 0.7055], ["Ga", 0.5829, 0.4421, 0.5526], ["O", 0.3915, 0.9006, 0.5992], ["O", 0.1102, 0.1892, 0.8894], ["O", 0.701, 0.1295, 0.157], ["O", 0.3719, 0.6623, 0.4755], ["O", 0.9036, 0.5966, 0.552], ["O", 0.4413, 0.0779, 0.352], ["Ga", 0.8951, 0.4396, 0.6255], ["O", 0.8422, 0.9921, 0.7043], ["Sc", 0.5354, 0.1471, 0.5173], ["Ga", 0.5276, 0.3643, 0.2981], ["Ga", 0.9737, 0.8191, 0.0582], ["O", 0.3549, 0.1811, 0.8119], ["O", 0.9767, 0.9768, 0.2154], ["Sc", 0.8062, 0.882, 0.8572], ["O", 0.1045, 0.8022, 0.1515], ["O", 0.2752, 0.6917, 0.7101], ["Ga", 0.2412, 0.4198, 0.2235], ["O", 0.6147, 0.3841, 0.1613], ["Sc", 0.8069, 0.0331, 0.522], ["Sc", 0.1673, 0.5321, 0.6898], ["O", 0.6007, 0.911, 0.1235], ["O", 0.5596, 0.7601, 0.6323], ["O", 0.6174, 0.2572, 0.3864], ["O", 0.108, 0.133, 0.6273], ["Sc", 0.0297, 0.058, 0.7845], ["O", 0.2312, 0.0215, 0.0582], ["Sc", 0.6035, 0.018, 0.285], ["O", 0.0354, 0.6478, 0.762], ["Sc", 0.9024, 0.5684, 0.8848], ["O", 0.6801, 0.669, 0.376], ["Sc", 0.7534, 0.1436, 0.7569], ["Sc", 0.3211, 0.4792, 0.4647], ["O", 0.1252, 0.517, 0.1383], ["O", 0.8729, 0.7026, 0.2499], ["O", 0.9694, 0.0259, 0.4382], ["O", 0.155, 0.5553, 0.5014], ["Sc", 0.1419, 0.9432, 0.2718], ["Sc", 0.4181, 0.7023, 0.29], ["O", 0.7395, 0.0373, 0.9076], ["O", 0.8199, 0.8366, 0.518], ["O", 0.347, 0.1866, 0.5285], ["O", 0.9901, 0.8908, 0.8944], ["O", 0.4134, 0.928, 0.9138], ["Sc", 0.2872, 0.1821, 0.3654], ["Sc", 0.1241, 0.18, 0.0752], ["O", 0.0143, 0.4282, 0.9351], ["O", 0.9095, 0.1942, 0.7955], ["O", 0.0108, 0.5484, 0.3323], ["O", 0.401, 0.7367, 0.1147], ["O", 0.7478, 0.1863, 0.5759], ["O", 0.4688, 0.6932, 0.8656], ["O", 0.2167, 0.0015, 0.43], ["Sc", 0.3703, 0.9213, 0.4216], ["O", 0.8188, 0.8665, 0.0603], ["O", 0.1936, 0.9786, 0.8046], ["Ga", 0.7835, 0.3003, 0.4393], ["Sc", 0.1443, 0.6709, 0.3383], ["Ga", 0.0949, 0.0037, 0.537], ["O", 0.2201, 0.7393, 0.9412], ["O", 0.2217, 0.3265, 0.0878], ["O", 0.8195, 0.425, 0.293], ["O", 0.6361, 0.0023, 0.474], ["O", 0.8236, 0.4614, 0.061], ["O", 0.0657, 0.8085, 0.3943], ["Ga", 0.9702, 0.1277, 0.281], ["Sc", 0.4968, 0.9091, 0.7508], ["Ga", 0.2963, 0.042, 0.9022], ["Sc", 0.9468, 0.5419, 0.1638], ["O", 0.8284, 0.4367, 0.7744], ["O", 0.8113, 0.7112, 0.7816], ["O", 0.633, 0.2628, 0.8371], ["Sc", 0.2537, 0.2303, 0.6629], ["O", 0.7419, 0.9064, 0.3072], ["O", 0.6567, 0.5307, 0.909], ["O", 0.1865, 0.3499, 0.3813], ["O", 0.283, 0.8246, 0.287], ["O", 0.5925, 0.5178, 0.69], ["O", 0.5216, 0.2962, 0.6163], ["O", 0.3754, 0.3274, 0.2721], ["Ga", 0.1554, 0.4542, 0.9968], ["Ga", 0.3217, 0.6445, 0.8689], ["Ga", 0.7285, 0.0092, 0.065], ["Sc", 0.925, 0.7424, 0.6377], ["O", 0.2918, 0.5639, 0.2915], ["O", 0.6329, 0.8379, 0.8489], ["O", 0.6261, 0.6637, 0.1025], ["O", 0.2825, 0.4079, 0.6317], ["O", 0.5123, 0.8429, 0.3513], ["O", 0.9478, 0.6634, 0.0174], ["O", 0.9372, 0.347, 0.5034], ["Ga", 0.5045, 0.2122, 0.7637], ["Ga", 0.672, 0.5152, 0.0703], ["O", 0.2476, 0.4993, 0.8678], ["O", 0.0528, 0.8777, 0.6468], ["Ga", 0.3999, 0.7327, 0.6086], ["Sc", 0.1294, 0.8072, 0.7988], ["Sc", 0.5296, 0.8003, 0.0064], ["Sc", 0.7144, 0.7668, 0.2064], ["Sc", 0.6283, 0.6708, 0.7812], ["Sc", 0.8229, 0.5685, 0.3952], ["O", 0.7381, 0.4347, 0.5204], ["O", 0.0453, 0.4025, 0.6944]]}, "run_times": ["r²SCAN and HSE06 on the channel's crystal in our DFT code (8 atoms): 8 s on 16 vCPUs (Intel Xeon).", "melt, quench and vibrations of the glass with PET-MAD, 6 runs (115 atoms): 1,354 to 2,599 s each on 4 vCPUs (AMD EPYC, Intel Xeon).", "r²SCAN relaxation of the glass in our DFT code, 6 runs (115 atoms): 100 to 635 s each on 16 vCPUs (AMD EPYC, Intel Xeon).", "levels of the glass in our DFT code, once with HSE06 and twice with dielectric-dependent PBE0, 6 runs (115 atoms): 388 to 642 s each on 16 vCPUs (AMD EPYC).", "melt and quench of the insulator on the channel with PET-MAD, 10 runs (285 atoms): 927 to 1,971 s each on 16 vCPUs (AMD EPYC, Intel Xeon).", "r²SCAN relaxation of the stack in our DFT code, 10 runs (381 atoms): 204 to 330 s each on 16 vCPUs (AMD EPYC, Intel Xeon)."]}